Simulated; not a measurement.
{"film": "amorphous sp²-bonded BN", "guest": "Nb", "method": "Plane-wave PAW DFT in our DFT code, at Γ, in fixed periodic cells with one added atom of the guest. Many starts were proposed by a learned potential, and r²SCAN found every structure here, with a cutoff of 330 eV, coarse grids and a held total spin. Energies are single points at those structures, with a free spin and the program's search for lower electronic states, in r²SCAN, r²SCAN+rVV10 and PBEsol at 570 eV, and in HSE06 and DD-PBE0 at 510 eV. (The cutoffs are smooth, and the program's warnings quote their upper ends, 10% higher.) Another method may prefer another site, spin or path than r²SCAN's. DD-PBE0 is PBE0 with 1/ε∞ of exact exchange, here 0.27. A full shell with a wide gap was tested for a magnetic state only in r²SCAN. There is no spin–orbit coupling, and no thermal or zero-point term. A cell's highest filled and lowest empty Kohn–Sham levels are given where they lie at the guest, shifted for its images, which can put them outside the gap.", "cells": "The film is modelled by 5 periodic cells, with no surface, which were chosen from 12 for a low energy and a wide gap. Each was built from chosen groups, with no dangling bond, by Wooten, Winer and Weaire's bond switching on our own rough springs, at a chosen 2.1 g/cm³, so its chemistry is assumed, and a deposited film has more defects. The learned potential PET-MAD-S 1.6 then relaxed each, with or without a brief anneal, and kept whichever of 20 or more local disturbances lowered it, and r²SCAN+rVV10 relaxed it to zero stress. This record uses 3 of them.", "check_against_measurements": "We found no measured energy of solution or charge level to check these against. Ten ions' bonds in silica, two silicate glasses and As₂Se₃ were a mean of 3.7% from those in X-ray absorption, and mostly too long, which missed our mark of 3%. The measured ions have compensating charges nearby, which these lack, and six are in a glass of another composition.", "known_errors": "Cells scatter by a median 0.14 eV, and in 10 trials another seed's first search moved the stablest energy by a mean of 0.15 eV (each about 6% of a typical one), and at worst by 0.65 eV. In cells four times as large, 9 energies at charge +1 moved by a mean of 0.02 eV (about 1%), 16 at +2 by 0.10 eV (2%), and 10 at higher charges by 0.25 eV (5%), and at worst by 0.53 eV. About a tenth of charged sites have a potential that is centred away from the guest, and can be further off. VASP's r²SCAN, at the same structures, differed from 21 energies of solution by a mean of 0.04 eV (1.5%). A search twice as hard found a site over 0.1 eV lower for 16 of 81 charges, and ended that much higher for 3. Real films have rarer and deeper sites, and other defects, than a few small cells do, and their density may differ.", "film_alone": {"atoms_in_a_cell": {"B": 66, "N": 66}, "density_g_per_cm3": 2.14, "r²SCAN_permittivity_at_Γ_as_a_median_of_three_cells": {"static": 5.74, "optical": 3.69}, "gap_at_Γ_eV": {"r²SCAN": 2.53, "r²SCAN+rVV10": 2.5, "PBEsol": 1.99, "HSE06": 3.39, "DD-PBE0": 4.33}, "flaws_summed_over_these_cells": {"B with 4 bonds": 2}}, "definitions": "An energy of solution is that of moving one atom from its own crystal (bcc Nb, relaxed in each semilocal method on a dense mesh), or from the vacuum, to the lowest site found in a cell. Any electrons go to or from the middle of that method's gap. A real contact sets another Fermi level, and each eV higher adds the charge × 1 eV, so a negative energy needn't mean that the metal dissolves. A charge is the whole cell's, and needn't be the guest's oxidation state. Its images are corrected by Kumagai and Oba's scheme. Charges from 0 to +3 were tried. A learned potential relaxed over 100 starts in a cell, in its voids and its bonds, and at each charge r²SCAN relaxed the lowest few and some others. In cell 1 r²SCAN also started from low sites found there for V. The guest replaces no atom, so a slow reaction with the film could end lower. A charge has values only if r²SCAN leaves no loose electron, hole or spin in the film in at least half of the cells, though the film's own bonds may take up or give a pair of electrons. A level under 0 or over the gap lies in a band. Two of the film's atoms count as bonded up to 0.33 Å over their covalent radii's sum, unless both are Si, Ge, B or P and they share two or more N, O or C neighbours. A bond is listed as broken or made only if their distance also changes by over 0.5 Å, and a metal's contacts with metals, Si or Ge aren't listed.", "stablest_charge_at_mid-gap": {"r²SCAN": "+1", "r²SCAN+rVV10": "+1", "PBEsol": "+1", "HSE06": "+1", "DD-PBE0": "+1"}, "references'_moments_μB": {"the_free_atom": 5.0}, "mean_charge_levels_over_the_valence_edge_eV": {"r²SCAN": {"+3/+2": 0.4}, "r²SCAN+rVV10": {"+3/+2": 0.42, "+1/0": 1.91}, "PBEsol": {"+3/+2": 0.3, "+2/+1": 0.5, "+1/0": 1.59}, "HSE06": {"+3/+2": 0.82, "+2/+1": 1.11, "+1/0": 2.63}, "DD-PBE0": {"+3/+2": 1.28, "+2/+1": 1.58, "+1/0": 3.15}}, "methods_agree_on": {"the_stablest_charge": true, "the_sign_from_its_crystal": true, "the_sign_from_the_free_atom": true}, "doubts": ["The cells are too small for a higher charge, which may be stabler.", "Some of these results are doubtful; see the notes after them."], "notes_on_the_results": {"doubts": ["At charge 0 in cell 3, a site that was lower only by the film's own settling was passed over.", "At charge 0 in cell 3, the film ends 1.68 eV lower in r²SCAN once the guest is taken out again, and that gain isn't counted.", "At charge 0, the cells' sites rank quite differently in PBEsol than in r²SCAN, so the mean there is probably too high, and its levels unsure.", "At charge +1 in cell 3, a site that was lower only by the film's own settling was passed over.", "At charge +1 in cell 3, the film ends 1.62 eV lower in r²SCAN once the guest is taken out again, and that gain isn't counted.", "At charge +1, the cells' sites rank quite differently in PBEsol than in r²SCAN, so the mean there is probably too high, and its levels unsure.", "At charge +2 in cell 3, the film ends 4.35 eV lower in r²SCAN once the guest is taken out again, and that gain isn't counted.", "At charge +2, the cells' sites rank quite differently in PBEsol, HSE06 and DD-PBE0 than in r²SCAN, so the mean there is probably too high, and its levels unsure.", "At charge +3 in cell 1, in r²SCAN, r²SCAN+rVV10, PBEsol, HSE06 and DD-PBE0, much of the spin lies in the film, away from the guest.", "At charge +3 in cell 3, a site that was lower only by the film's own settling was passed over.", "At charge +3, the cells' sites rank quite differently in PBEsol than in r²SCAN, so the mean there is probably too high, and its levels unsure."]}, "run_times": ["the guest's starting places, by geometry alone, 3 runs: 10 to 12 s each on 4 vCPUs (AMD EPYC 9755).", "relaxations with a learned potential, and not DFT, 24 runs (133 atoms): 7 to 34 s each on one shared H100.", "relaxations at each charge, in r²SCAN at the searches' cutoff, in our DFT code, 3 runs (133 atoms): 251 to 278 s each on one H100.", "relaxations at each charge, in r²SCAN at the searches' cutoff, in our DFT code, 6 runs (133 atoms): 184 to 1,710 s each on 4 vCPUs (AMD EPYC 9755).", "single points in r²SCAN, then r²SCAN+rVV10, then PBEsol, with the search for lower states, in our DFT code, 15 runs (132 to 133 atoms): 33 to 285 s each on 8 vCPUs (AMD EPYC, AMD EPYC 9755).", "single points in HSE06, then DD-PBE0, with the search for lower states, in our DFT code, 3 runs (132 atoms): 12 to 15 s each on one H200.", "relaxations of the film with the guest taken out, in r²SCAN at the searches' cutoff, in our DFT code, 8 runs (132 atoms): 66 to 535 s each on 4 vCPUs (AMD EPYC, AMD EPYC 9755).", "single points in r²SCAN, with the search for lower states, in our DFT code, 8 runs (132 atoms): 34 to 521 s each on 8 vCPUs (AMD EPYC 9755).", "single points in HSE06, then DD-PBE0, with the search for lower states, in our DFT code, 12 runs (133 atoms): 23 to 52 s each on one H100.", "the free atom in r²SCAN, in our DFT code (1 atoms): 62 s on 8 vCPUs (AMD EPYC).", "the free atom in r²SCAN+rVV10, in our DFT code (1 atoms): 88 s on 8 vCPUs (AMD EPYC).", "the free atom in PBEsol, in our DFT code (1 atoms): 135 s on 8 vCPUs (AMD EPYC).", "the free atom in HSE06, in our DFT code (1 atoms): 79 s on 8 vCPUs (AMD EPYC).", "the free atom in DD-PBE0, in our DFT code (1 atoms): 92 s on 8 vCPUs (AMD EPYC 9755).", "the guest's own crystal, relaxed in r²SCAN, in our DFT code (1 atoms): 11 s on 8 vCPUs (AMD EPYC).", "the guest's own crystal, relaxed in r²SCAN+rVV10, in our DFT code (1 atoms): 13 s on 8 vCPUs (AMD EPYC).", "the guest's own crystal, relaxed in PBEsol, in our DFT code (1 atoms): 10 s on 8 vCPUs (AMD EPYC)."]}